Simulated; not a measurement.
{"formula": "HgCdBr4", "space_group": "P-4m2", "property": "band gap", "method": {"name": "HSE06, without phonons or spin–orbit coupling, but for the values that name the coupling", "program": "dft", "known_error": "In our tests on 31 oxides and halides of Zn, Cd, Ga, In, Ge, Sn or Sb, HSE06's gap was nearly always narrower than the measured one, by 0.55 eV on average."}, "notes": ["The change that spin–orbit coupling makes to the gap is from HSE06 made self-consistent with it."], "structure": {"cell": {"a": 4.162, "c": 11.249}, "sites": [["Hg", "1a", 0, 0, 0], ["Cd", "1c", 0.5, 0.5, 0.5], ["Br", "2g", 0, 0.5, 0.1449], ["Br", "2g", 0, 0.5, 0.6406]], "relaxed_in": "r²SCAN+rVV10", "starting_structure": "a calculated one from the Open Quantum Materials Database"}, "values": {"band_gap_eV": 2.86, "gap_type": "direct", "valence_top_at": "Γ", "conduction_bottom_at": "Γ", "least_direct_gap_eV": 2.86, "band_gap_with_spin_orbit_eV": 2.7, "least_direct_gap_with_spin_orbit_eV": 2.7}, "ground_state": {"method": "r²SCAN+rVV10", "program": "dft", "energy_above_hull_meV_per_atom": 66, "band_gap_eV": 2.11, "band_gap_with_spin_orbit_eV": 1.98, "magnetic_order": "none"}, "run_times": {"this_property": ["HSE06 single point with band energies, 2 runs (6 atoms): 6 s (16 k-points, bands at 1 k-point) and 14 s (50 k-points, bands at 3 k-points) on 16 vCPUs (Intel Xeon).", "HSE06+SOC single point with band energies (6 atoms, 16 k-points, bands at 1 k-point): 34 s on 16 vCPUs (Intel Xeon).", "Together these used 14 vCPU-minutes."]}}